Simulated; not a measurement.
{"series": "Exchange of dmamp in M(dmamp)2 with H2O, in the gas", "what_changes": "the central atom, M", "about": "These values are gathered from the members' own records, and the series may have further members that aren't given here. A pair of members is compared in the methods that have both. The methods disagree on it if two put it in opposite orders, each by more than any stated margin, and it's otherwise too close to tell if one is within that margin. Signs are counted likewise. A percentage is null where the mean size is within the margin. Agreement between methods doesn't show that they're right.", "quantities": [{"quantity": "the reaction's enthalpy at 298 K, in kJ/mol", "methods_and_checks": ["Single points, in Gaussian bases, on PBE0-D3(BJ) structures, with shared vibrational and spin–orbit terms. CCSD(T) is in a triple-zeta basis, with MP2's correction to quadruple zeta. A member may never have been made. The check that follows covers only the members that are marked as within it. On 30 measured exchange enthalpies (nearly all the mean, per ligand, of replacing all of a centre's halides, methyls or hydrides with HF or water), ωB97M-V is off by a mean of 5 kJ/mol (11%), and passes the marks that were set beforehand."], "members": [{"member": "Ni(dmamp)2", "note": "The reaction energy by ωB97M(2) lies 51 kJ/mol outside the range of ωB97M-V, PBE0-D3(BJ) and r²SCAN-D4. Either side may be wrong, as where one determinant describes a species badly. In ωB97M-V the triplet of Ni(dmamp)2 is only 19 kJ/mol higher, which is too little to be sure of its spin. Its own record has more doubts.", "ωB97M-V": 90.8, "PBE0-D3(BJ)": 75.7, "r²SCAN-D4": 94.3, "ωB97M(2)": 145.8}, {"member": "Ge(dmamp)2", "ωB97M-V": 20.1, "PBE0-D3(BJ)": 18.1, "r²SCAN-D4": 17.4, "ωB97M(2)": 19.3}, {"member": "Sn(dmamp)2", "ωB97M-V": 37.1, "PBE0-D3(BJ)": 33.0, "r²SCAN-D4": 33.0, "ωB97M(2)": 37.4}], "agreement": {"margin": 4.0, "all methods": {"on_each_member's_sign": {"agree": 3, "disagree": 0}, "on_each_pair's_order": {"agree": 3, "disagree": 0}}, "PBE0-D3(BJ) against ωB97M-V": {"on_each_member's_sign": {"agree": 3, "disagree": 0}, "on_each_pair's_order": {"agree": 3, "disagree": 0}, "mean_difference": -7.07, "mean_absolute_difference_as_percent_of_the_mean_size": 14.3, "mean_absolute_difference_in_changes_between_members_as_percent_of_their_mean_size": 18.5}, "r²SCAN-D4 against ωB97M-V": {"on_each_member's_sign": {"agree": 3, "disagree": 0}, "on_each_pair's_order": {"agree": 3, "disagree": 0}, "mean_difference": -1.1, "mean_absolute_difference_as_percent_of_the_mean_size": 7.0, "mean_absolute_difference_in_changes_between_members_as_percent_of_their_mean_size": 10.7}, "ωB97M(2) against ωB97M-V": {"on_each_member's_sign": {"agree": 3, "disagree": 0}, "on_each_pair's_order": {"agree": 3, "disagree": 0}, "mean_difference": 18.2, "mean_absolute_difference_as_percent_of_the_mean_size": 37.9, "mean_absolute_difference_in_changes_between_members_as_percent_of_their_mean_size": 78.9}}}, {"quantity": "the saddle point's enthalpy over the separate reactants at 298 K, in kJ/mol", "methods_and_checks": ["Single points, in Gaussian bases, on PBE0-D3(BJ) structures, with shared vibrational and spin–orbit terms. CCSD(T) is in a triple-zeta basis, with MP2's correction to quadruple zeta. A member may never have been made. The check that follows covers only the members that are marked as within it. A check on 9 measured activation energies (of β-hydride elimination from alkyls of B, Al and Ga, and of the decay of SiH4, Si2H6 and GeH4) missed its marks, as only 5 gave a saddle in PBE0. With ωB97M-V added for such saddles, 9 of the same cases give one, and ωB97M-V is off by a mean of 10 kJ/mol (6.3%), and most on Si2H6, whose saddle lies under its products. Its changes between like molecules are 83% off, and too few are clear for a verdict. Any complex of the two reactants isn't calculated here. Where a Lewis acid meets a base such as NH3 or H2O, the barrier from their complex can be higher by 100 kJ/mol or more."], "members": [{"member": "Ni(dmamp)2", "note": "The saddle is a singlet, and leads to products of that spin or to their complex. Reaching the triplet product needs a change of spin, and a saddle in that spin may lie lower. In enthalpy the saddle lies below the separate products, so parting those takes more than this barrier. The reaction energy by ωB97M(2) lies 51 kJ/mol outside the range of ωB97M-V, PBE0-D3(BJ) and r²SCAN-D4. Either side may be wrong, as where one determinant describes a species badly. In ωB97M-V the triplet of Ni(dmamp)2 is only 19 kJ/mol higher, which is too little to be sure of its spin. In ωB97M-V, the saddle is a mixture of spins (⟨S²⟩ is 0.82, against 0.00 for a pure singlet), and its energy isn't corrected for that. Its own record has more doubts.", "ωB97M-V": 31.9, "PBE0-D3(BJ)": 23.7, "r²SCAN-D4": 35.0, "ωB97M(2)": 75.0}, {"member": "Ge(dmamp)2", "ωB97M-V": 59.5, "PBE0-D3(BJ)": 53.0, "r²SCAN-D4": 49.2, "ωB97M(2)": 66.0}, {"member": "Sn(dmamp)2", "note": "In enthalpy the saddle lies below the separate products, so parting those takes more than this barrier.", "ωB97M-V": 36.5, "PBE0-D3(BJ)": 31.6, "r²SCAN-D4": 24.9, "ωB97M(2)": 39.2}], "agreement": {"margin": 4.0, "all methods": {"on_each_member's_sign": {"agree": 3, "disagree": 0}, "on_each_pair's_order": {"agree": 1, "disagree": 2}}, "PBE0-D3(BJ) against ωB97M-V": {"on_each_member's_sign": {"agree": 3, "disagree": 0}, "on_each_pair's_order": {"agree": 3, "disagree": 0}, "mean_difference": -6.53, "mean_absolute_difference_as_percent_of_the_mean_size": 15.3, "mean_absolute_difference_in_changes_between_members_as_percent_of_their_mean_size": 12.0}, "r²SCAN-D4 against ωB97M-V": {"on_each_member's_sign": {"agree": 3, "disagree": 0}, "on_each_pair's_order": {"agree": 2, "disagree": 1}, "mean_difference": -6.27, "mean_absolute_difference_as_percent_of_the_mean_size": 19.5, "mean_absolute_difference_in_changes_between_members_as_percent_of_their_mean_size": 53.3}, "ωB97M(2) against ωB97M-V": {"on_each_member's_sign": {"agree": 3, "disagree": 0}, "on_each_pair's_order": {"agree": 1, "disagree": 2}, "mean_difference": 17.4, "mean_absolute_difference_as_percent_of_the_mean_size": 40.9, "mean_absolute_difference_in_changes_between_members_as_percent_of_their_mean_size": 146.4}}}]}